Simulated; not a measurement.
{"formula": "GeSe2", "space_group": "I-42d", "property": "pair of antisites", "of": {"defect": "Ge and Se on each other's sites", "charge": 0}, "method": {"name": "r²SCAN+rVV10 supercell, relaxed in a fixed cell", "program": "dft", "known_error": "It wasn't checked against measurement; in seven tests a larger cell changed it by up to 0.34 eV, and may change it by more where the two atoms aren't neighbours or leave their sites."}, "notes": ["Two nearby atoms of unlike elements, from among Ge and Se, were exchanged in a supercell of 60 atoms that repeats every 11.2 Å, and all atoms were relaxed in the fixed cell.", "Only the neutral defect was calculated, though in a crystal with a gap a charged one may cost less.", "The remaining notes are on the crystal's structure and ground state.", "The gap in r²SCAN+rVV10 is typically 20 to 30% too narrow, by our tests."], "structure": {"cell": {"a": 5.798, "c": 9.629}, "sites": [["Ge", "4a", 0, 0, 0], ["Se", "8d", 0.2474, 0.25, 0.125]], "relaxed_in": "r²SCAN+rVV10", "starting_structure": "a calculated one from the Materials Project"}, "values": {"energy_to_exchange_two_nearby_atoms_eV": 3.1}, "ground_state": {"method": "r²SCAN+rVV10", "program": "dft", "energy_above_hull_meV_per_atom": 0, "magnetic_order": "none"}, "notes_on_the_results": {"notes": ["The pair is Ge–Se (2.37 Å), whose exchange takes 3.10 eV.", "The mean distance to the atoms that were nearest to each site goes from 2.37 to 2.56 Å with Se on Ge's site and from 2.37 to 2.63 Å with Ge on Se's site. The distances that shorten by 0.4 Å or more, to under 3.6 Å, are 1 Ge–Se from 4.08 to 2.62 Å, 1 Se–Se from 3.78 to 3.32 Å, 2 Ge–Se from 3.77 to 3.35 Å, 1 Se–Se from 4.16 to 3.40 Å and 1 Se–Se from 4.16 to 3.56 Å. Besides, 2 Se and 1 Ge move by 0.8 to 0.9 Å.", "The crystal's gap in r²SCAN+rVV10 is 1.80 eV, and the swap leaves 2.0 empty states in it, about 1.1 eV above the valence band. Its filled levels lie up to about 0.2 eV above the valence band.", "A learned potential (PET-OMat) gave DFT its first guess. It also pushed the atoms around this pair to look for other minima, and the lowest that it reached in that way led DFT to the form that counts. Also relaxed: the same pair from its first guess, 0.03 eV higher."]}, "run_times": {"this_property": ["The learned potential PET-OMat, relaxations of a supercell with an antisite pair (60 atoms, 1 defect position): 80 s on 16 vCPUs (AMD EPYC).", "r²SCAN+rVV10 relaxation in a fixed cell, 3 runs (60 atoms, 5 k-points): from 5.9 min (7 steps) to 26 min (21 steps) on 16 vCPUs, summing to 40 min.", "r²SCAN+rVV10 single point, 6 runs (60 atoms): from 83 s (12 k-points) to 5.1 min (5 k-points, spin-polarised) on 16 vCPUs, summing to 21 min.", "r²SCAN+rVV10 single point, 2 runs (6 atoms): 12 s (50 k-points) and 13 s (120 k-points) on 4 vCPUs (AMD EPYC).", "Together these used 17 vCPU-hours.", "Its runs, timed or not, include those on the perfect crystal."]}}